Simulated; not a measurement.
{"fragment": "MoO2Cl2", "formula": "MoO2Cl2", "face": "Mo₅Si₃(110)", "about": "Part of a network of reactions for the thermal atomic layer deposition of Mo5Si3 on itself. The slab was cut from the crystal at rev-vdW-DF2's lattice (a = 9.661, c = 4.905 Å), and is 6.8 Å thick, with its lowest 39% of atoms held and Si outermost. In rev-vdW-DF2 it had the lowest surface energy of 18 endings of 3 low-index faces that aren't polar, each in its smallest cell, at chemical potentials midway between those of the film's equilibria with its two neighbouring solids. In rev-vdW-DF2's tests of this slab with Cl, CO and an adatom, a finer k-mesh than the energies' moved an energy of adsorption by up to 0.01 eV (0.7%), a wider cell (where the site was the same) by 0.010 eV (0.5%), and more held layers by 0.11 eV (5.8%), where the percentages are of those energies' mean size.", "method": "Plane-wave PAW DFT. rev-vdW-DF2 made the structures and vibrations, from starts that learned potentials proposed, and r²SCAN+rVV10, optB88-vdW and RPBE are single points on those structures. optB88-vdW is close kin to rev-vdW-DF2, so their agreement shows little, and RPBE has no dispersion, so it binds large fragments too weakly. A star marks what is adsorbed. Each fragment is alone in its cell on a clean face, where a film that grows is crowded and rough. Energies are electronic, with no zero-point energy unless they say so. The slab is Mo30Si24, with its lowest 21 atoms held, in a cell of 1.01 nm² by 22.5 Å, with a dipole correction. Its k-mesh is 2×2 shifted for structures and 3×3 for energies, which are extrapolated from a Gaussian smearing of 0.2 eV. Each energy had a search for lower electronic states. rev-vdW-DF2's also tested for a magnet, and the other methods have spin only where it found one. Free molecules and solids were relaxed in rev-vdW-DF2 too, in cells and meshes of their own, and each method has one cutoff for them and the slab. Atoms count as bonded within 1.22 times the sum of their covalent radii plus 0.1 Å, and hollows of different stacking aren't told apart. Wavenumbers are with the slab held still, so by the reduced mass the stretch of a bond to one of its atoms is too low, by up to about half where that atom is much the lighter.", "search": "The learned potential PET-MAD relaxed 112 starts, which were made by bringing the free molecule down onto the face, and as that could put its centre on the slab, 72 more that were docked. It then tried 96 changes to the lowest. Another learned potential relaxed 144 more starts. DFT relaxed 5 of the proposed structures.", "known_errors": ["Against 9 binding energies of H, O and small molecules on Ru, Rh and Ir, derived from measurements, the mean absolute error was 0.33 eV (29% of the mean size) in rev-vdW-DF2, 0.49 (43%) in r²SCAN+rVV10, 0.33 (29%) in optB88-vdW and 0.29 (25%) in RPBE. In rev-vdW-DF2, all of them were too strong. RPBE's error is mostly that of NH₃ and two alkanes, which it binds too weakly or not at all. In rev-vdW-DF2, 7 differences between them of over 0.2 eV (0.61 on average) were 25% off, and 100% had the right sign. So rev-vdW-DF2 missed our pass mark (0.2 eV and 25%, with differences under 50% off and 85% right in sign). Trends between faces are barely tested. No measured case had a halogen, a precursor or a large ligand, or was on Mo or a compound.", "In all 26 whole reactions that were checked against tabulated enthalpies (of metal halides, carbonyls and RuO₄), all four methods put the way from the gaseous precursor to the film too far uphill, by a mean 1.6 to 1.9 eV a molecule (47% to 57% of the mean size). Their spread doesn't show this error, and how it's shared among the steps is unknown.", "A random 75 early fragments were searched again, about three times as hard and from another seed. In rev-vdW-DF2 that found a state over 0.1 eV lower (3% of a mean formation energy) in 6 of them, by at most 0.8 eV. The larger ones among them had had about 50 to 65 starts on PET-MAD, where later ones have 112."], "first_starts_that_became_something_else_on_PET-MAD": {"MoO2Cl* + Cl*": 63, "MoO2* + 2 Cl*": 3}, "adsorption_energy_eV": {"reaction": "MoO2Cl2(g) → MoO2Cl2*", "rev-vdW-DF2": -2.66, "r²SCAN+rVV10": -3.02, "optB88-vdW": -2.56, "RPBE": -0.7, "range": "2.32 eV, 104% of their mean size (0.46 eV without RPBE)", "signs": "agree"}, "formation_energy_eV": {"reaction": "Mo(solid) + 2 HCl(g) + 2 H2O(g) → MoO2Cl2* + 3 H2(g)", "rev-vdW-DF2": -3.16, "r²SCAN+rVV10": -3.34, "optB88-vdW": -3.41, "RPBE": -1.44, "range": "1.97 eV, 69% of their mean size (0.25 eV without RPBE)", "signs": "agree"}, "desorption": {"about": "Whole, by detailed balance with an ideal gas, assuming that every collision sticks with no barrier, on 15 sites a nm². It may react sooner. The adsorbate's atoms vibrate harmonically on a rigid slab, with imaginary modes and those under 50 cm⁻¹ raised to that, which understates the entropy of what is loosely bound.", "°C": [200, 300, 400], "rev-vdW-DF2_zero_point_change_on_adsorbing_eV": 0.03, "free_energy_of_adsorption_at_10_Pa_eV": {"rev-vdW-DF2": [-1.15, -0.84, -0.54], "r²SCAN+rVV10": [-1.51, -1.21, -0.91], "optB88-vdW": [-1.05, -0.75, -0.45]}, "log10_rate_constant_per_s": {"rev-vdW-DF2": [-8.5, -3.7, -0.4], "r²SCAN+rVV10": [-12.3, -6.9, -3.1], "optB88-vdW": [-7.5, -2.9, 0.3], "range": [4.8, 4.0, 3.4]}, "unbound_at_this_structure_or_too_weakly_bound_for_a_rate_in": ["RPBE"]}, "in_rev-vdW-DF2": {"bonded": "Mo to 3 Mo and 3 Si; Cl to 2 Mo (×2); O to 1 Si (×2)", "bonds_to_the_slab_Å": {"Mo1–Si(s)": [2.49, 2.63, 2.63], "Mo1–Mo(s)": [2.91, 3.14, 3.14], "Cl2–Mo(s)": [2.52, 2.61], "Cl3–Mo(s)": [2.52, 2.61], "O4–Si(s)": [1.66], "O5–Si(s)": [1.66]}, "own_bonds_Å": {"Mo1–Cl2": 2.56, "Mo1–Cl3": 2.56, "Mo1–O4": 1.99, "Mo1–O5": 1.99}, "bader_charge_e": -2.59, "bader_charges_e": {"Mo1": 1.14, "Cl2": -0.55, "Cl3": -0.55, "O4": -1.31, "O5": -1.31}, "work_function_eV": {"clean": 4.92, "with_it": 5.1}, "d_band_centre_of_the_bonded_atoms_when_clean_eV": -0.34, "largest_move_of_a_slab_atom_Å": 0.28, "wavenumbers_cm-1": "103 138 140 156 168 203 215 235 241 247 324 426 488 646 653", "poses_and_their_eV_above_it_on_the_structures_mesh": [["Mo to 3 Mo and 3 Si; Cl to 2 Mo (×2); O to 1 Si (×2)", 0.0], ["Mo to 3 Mo and 3 Si; O to 2 Mo and 1 Si (×2)", 0.18], ["Mo to 2 Mo and 3 Si; Cl to 2 Mo; O to 2 Mo and 1 Si; O to 1 Si", 0.23], ["Mo to 3 Mo and 3 Si; Cl to 2 Mo; O to 1 Si; O to 1 Mo and 1 Si", 0.24]], "structure_Å": "Mo1 0.00 0.00 0.86; Cl2 2.51 -0.35 1.20; Cl3 -0.53 2.48 1.20; O4 0.02 -1.87 1.54; O5 -1.87 -0.12 1.55; Mo(s) -0.64 -0.69 -1.90; Si(s) 1.06 1.14 -1.09; Mo(s) -1.72 1.90 -0.95; Mo(s) 2.02 -1.58 -0.95; Si(s) -2.41 -0.72 0.10; Si(s) -0.54 -2.46 0.10; Mo(s) 3.75 0.43 -0.96; Mo(s) 0.15 3.77 -0.96"}, "run_times": ["a search for a fragment's poses with the learned potential PET-MAD (59 atoms): 683 s on 16 vCPUs (AMD EPYC).", "relaxations with a learned potential, and not DFT (59 atoms): 31 s on one shared H100.", "rev-vdW-DF2 relaxation of a slab, 6 runs (54 to 59 atoms): 20 to 252 s each on 16 vCPUs (AMD EPYC, Intel Xeon).", "rev-vdW-DF2 single point on a slab, with a search for lower electronic states, 3 runs (54 to 59 atoms): 14 to 165 s each on 16 vCPUs (AMD EPYC, Intel Xeon).", "r²SCAN+rVV10 single point on a slab, with a search for lower electronic states, 2 runs (54 to 59 atoms): 105 to 178 s each on 16 vCPUs (Intel Xeon).", "optB88-vdW single point on a slab, with a search for lower electronic states, 2 runs (54 to 59 atoms): 19 to 107 s each on 16 vCPUs (AMD EPYC, Intel Xeon).", "RPBE single point on a slab, with a search for lower electronic states, 2 runs (54 to 59 atoms): 16 to 18 s each on 16 vCPUs (AMD EPYC).", "rev-vdW-DF2 force constants of an adsorbate by finite differences in the DFT code (59 atoms): 922 s on 16 vCPUs (Intel Xeon)."]}